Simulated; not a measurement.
{"formula": "BaInGaF6", "space_group": "P3m1", "property": "point defect", "of": {"defect": "Sn on In's site"}, "method": {"name": "r²SCAN supercell at one k-point, searched from several starting structures in PBEsol, relaxed in VASP, given its energies by single points in our DFT code, corrected for its size, and set against HSE06's band edges", "program": "VASP 6.6.1 for the supercells' structures, with our DFT code for their energies, our DFT code for the band edges and the permittivity, and pydefect 0.10.1 for the correction", "known_error": "Twenty donors' levels were 0.15 eV from measured ones on average, but the seven deeper than 0.1 eV were 0.4 off and the worst 1.4; formation energies were 0.5 eV off for Schottky and Frenkel pairs, nearly all in halides, and a like calculation of neutral oxygen vacancies was 0.8 eV off. All those tests but the oxygen vacancies' had VASP's energies for the supercells, and not our DFT code's. The cells weren't relaxed again in our DFT code, which would usually change the energies only slightly."}, "notes": ["Charges from +1 to −3 were calculated, in a supercell of 54 atoms whose images lie 9.9 Å apart. There, at one mean-value k-point, away from Γ, VASP relaxed 20 defect structures with PBEsol, and then, with r²SCAN, the best at each charge that the defect held. A relaxation stops, often at its first step in the second functional, once it is predicted to gain under 4 meV more in the first or 8 meV in the second, and that gain is counted. One that runs out of steps may have up to 50 meV left. The size correction (after Kumagai and Oba) uses a static permittivity of 19 to 29 by axis.", "The remaining notes are on the crystal's structure and ground state.", "The gap of a halide in r²SCAN is typically 25 to 35% too narrow, by our tests."], "caution": "Some of these results are doubtful; see the notes after them.", "structure": {"cell": {"a": 5.736, "c": 4.709}, "sites": [["Ba", "1a", 0, 0, 0], ["In", "1b", "1/3", "2/3", 0.4682], ["Ga", "1c", "2/3", "1/3", 0.6732], ["F", "3d", 0.5093, 0.4907, 0.9032], ["F", "3d", 0.8302, 0.1698, 0.4653]], "relaxed_in": "r²SCAN", "starting_structure": "a calculated one from the Alexandria database"}, "values": {"host_band_gap_eV": 4.81, "stable_charges": [1, -1], "further_charges_may_be_stable": true, "transition_levels": [{"charges": "+1/-1", "above_valence_band_eV": 2.97, "below_conduction_band_eV": 1.84}], "formation_energy_with_fermi_level_at_valence_band_top_eV": {"+1": -1.34, "0": 2.16, "-1": 4.6}, "formation_energy_with_fermi_level_in_mid_gap_eV": 1.07, "growth_for_these_energies": {"favours_the_defect": "most", "chemical_potentials_from_elements_at_0_K_eV": {"Sn": 0.0, "In": 0.0}, "in_equilibrium_with": ["the phases into which the crystal would decompose, in its place", "elemental In", "elemental Sn"]}}, "ground_state": {"method": "r²SCAN", "program": "our DFT code", "energy_above_hull_meV_per_atom": 43, "magnetic_order": "none"}, "notes_on_the_results": {"notes": ["Aligned by the mean electrostatic potential, HSE06's valence-band top lies 0.38 eV below r²SCAN's, and its conduction-band bottom 0.28 eV above r²SCAN's, whose gap is 4.15 eV with the supercell's settings. Unless it is said below, a deep level stays put while those edges move, so its depth changes by that edge's shift.", "The formation energies and levels are from single points in our DFT code with r²SCAN, at the same k-point, on the structures that VASP relaxed: the perfect cell's and the defect's at charges of +1, 0, −1, −2 and −3. The elements' energies are our DFT code's too, as the chemical potentials are. The structures, the spins, the orbitals that decide which states count and the relaxation that follows a capture are VASP's. So are r²SCAN's own gap and band edges above.", "The level (+1/−1) takes more than one electron at once (negative U), and there the charge 0 lies 0.53 eV higher.", "At a charge of +1, it has 9 F at 2.28 to 2.79 Å, where In had 12 F at 2.69 to 3.18 Å (of which 3 F are now 3.42 Å away), and lies 0.3 Å off the site. At a charge of −1, it has 6 F at 2.17 to 3.07 Å, where In had 12 F at 2.69 to 3.18 Å (of which 6 F are now 2.94 to 3.79 Å away), and lies 0.8 Å off the site, and 2 F atoms have moved 0.8 to 1.1 Å off their sites. At a charge of −3, it has 5 F at 2.17 to 2.78 Å, where In had 12 F at 2.69 to 3.18 Å (of which 7 F are now 3.21 to 3.94 Å away), and lies 0.7 Å off the site, and 3 F atoms have moved 1.0 to 1.3 Å off their sites.", "These energies put the crystal 43 meV per atom above its competing phases of other formulas, so it is taken as level with them, which narrows the chemical potentials' range or fixes them.", "The following capture's numbers are only for information, and aren't settled, since the energy of one of its two charges isn't. At a charge of −3 the defect can capture a hole from the valence-band top, which frees 3.24 eV. The atoms then move, and give 1.90 eV to phonons, so the emission peaks at 1.33 eV. Of that relaxation, 0.64 eV is the correction for the cell's size, mostly for the ions' polarisation beyond it. The motion and its forces are only those within the cell. By the forces that set off that motion, the phonons' mean energy is 26 meV, and so the Huang–Rhys factor is 73. That makes the band 0.53 eV wide at half its height in the cold, and 0.77 eV at 300 K. The two states' parabolas cross 0.23 eV up, which is the classical barrier to capture without light. Any error in HSE06's gap passes into these energies. This capture is at the level (−2/−3), 3.24 eV above the valence-band top and 1.58 eV below the conduction-band bottom. That isn't among the levels above, since the state at a charge of −2 misses being stable by 0.28 eV where it comes nearest. In that state, with one unpaired electron and 65% of the atoms' spin on one Sn, it has 6 F at 2.29 to 3.04 Å and 1 Ga at 2.58 Å, where In had 12 F at 2.69 to 3.18 Å (of which 6 F are now 3.08 to 3.81 Å away), and lies 1.0 Å off the site, and 2 F atoms have moved 1.0 Å off their sites. The atoms' path between the two charges isn't known, so the phonons' energy, the Huang–Rhys factor and the barrier can't be trusted. The hole is taken from its band's edge, though by this method it first traps itself in this crystal, by 1.40 eV, which would lower the zero-phonon line by as much. In our tests in GaN, this method's emission peaks were 0.15 to 0.9 eV too low.", "At a charge of −3 at least one starting structure didn't settle, or rearranged the whole cell, and is left out.", "At a charge of −3, but for the move of the conduction-band bottom to HSE06's, electrons are bound hardly more deeply than in the perfect crystal, if at all, and may lie on the host. So that charge isn't counted. Whether a charge more negative than −1 is stable isn't known, since that turns on an energy that this method can't give.", "These numbers aren't settled, and are only for information. With the Fermi level at the valence-band top, the formation energy came out at 8.40 eV at a charge of −2 and 11.63 eV at −3. Counted from the valence-band top, the runs put the level (−1/−3) at 3.52 eV.", "F₂ is taken as no richer than at 1000 K and 1 bar, and all else is at 0 K. With the Fermi level less than 1.34 eV above the valence-band top, or less than 0.22 eV below the conduction-band bottom, its energy is below zero, so it would form until it had pushed the Fermi level back.", "Only the nearest neighbours are listed, so longer bonds may be left out. HSE06 often makes so wide a gap too narrow, by a few tenths of an eV or, in the widest, by over 2 eV, so levels may lie further from one edge or both than is given, and one just inside the true gap may be missed. The edges' error also passes into the formation energies of charged states, and of those with a shallow or localised carrier."]}, "run_times": {"this_property": ["Our DFT code, r²SCAN single point (9 atoms, 80 k-points): 8 s on 4 vCPUs (Intel Xeon).", "Our DFT code, HSE06 single point (9 atoms, 48 k-points): 15 s on 16 vCPUs (Intel Xeon).", "Our DFT code, r²SCAN single point with band energies (9 atoms, 150 k-points, bands at 4 k-points): 9 s on 4 vCPUs (Intel Xeon).", "Our DFT code, r²SCAN DFPT Γ-point phonons, permittivity and Born charges with their ground state (9 atoms, 80 k-points, further k-points of its own for the field's response): 34 s on 16 vCPUs (Intel Xeon).", "pydefect, finite-size charge corrections, 24 runs: 2 to 3 s each on 4 vCPUs, summing to 49 s.", "Our DFT code, r²SCAN single point, 6 runs (54 atoms, 1 k-point): from 32 s to 69 s (spin-polarised, charged cell) on 4 vCPUs (Intel Xeon), summing to 4.5 min.", "Its runs, timed or not, include those on the perfect crystal, and any on an element, but not those behind its hull of competing phases."]}}